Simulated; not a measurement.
{"material": "amorphous Ge₁₈Ga₅Te₇₇", "nominal_atomic_percent": {"Ga": 5.0, "Ge": 18.0, "Te": 77.0}, "how_its_cells_were_made": "A learned potential (a NEP) cooled 6 melts of about 100 atoms (starting temperature 1200 K) at 0.7 K/ps, under 0.3 GPa, and another, PET-MAD, annealed them. VASP, in r²SCAN+rVV10 without spin, then relaxed each glass's atoms and volume at 0 K. The melts were cooled under a load, which was chosen to bring six trial glasses near their measured densities. So fast a quench leaves more disorder than a real glass has, and the composition may really crystallise or unmix.", "cell": "Number 3 of 6. One cell's values scatter about the glass's.", "atoms_in_the_cell": {"Ga": 4, "Ge": 18, "Te": 76}, "structure": {"method": "A learned potential's quench, last relaxed in r²SCAN+rVV10 by our DFT code.", "cubic_cell_side_angstrom": 15.051, "positions_angstrom": {"Ga": [[11.9, 4.21, 11.26], [9.36, 8.51, 10.69], [5.98, 8.34, 11.32], [1.36, 2.23, 14.31]], "Ge": [[11.36, 12.45, 0.99], [13.05, 4.45, 14.9], [6.49, 1.8, 9.91], [8.32, 0.2, 5.78], [3.61, 7.83, 4.62], [14.5, 2.01, 1.9], [3.15, 5.46, 5.3], [5.24, 11.15, 0.92], [5.6, 11.39, 9.27], [3.4, 7.47, 8.21], [12.89, 9.68, 11.2], [1.24, 2.21, 5.3], [15.01, 12.85, 8.95], [12.87, 10.03, 3.77], [4.73, 7.81, 2.35], [11.12, 3.95, 2.72], [11.5, 13.0, 5.46], [0.27, 6.72, 11.85]], "Te": [[3.42, 1.37, 4.24], [0.59, 4.4, 0.76], [6.01, 10.97, 11.95], [4.95, 4.07, 3.88], [8.81, 12.84, 0.04], [13.84, 9.15, 0.1], [3.27, 11.35, 12.81], [1.86, 6.23, 13.83], [13.94, 13.97, 6.82], [11.93, 2.01, 1.1], [13.44, 1.89, 8.03], [6.85, 13.16, 6.48], [0.74, 5.38, 9.63], [5.16, 0.92, 1.45], [12.23, 3.65, 5.02], [12.75, 4.77, 8.77], [12.27, 10.25, 6.41], [7.14, 2.49, 6.29], [7.39, 7.72, 9.25], [11.19, 14.53, 3.02], [14.2, 12.24, 3.19], [1.12, 1.98, 7.96], [0.36, 11.21, 0.85], [2.77, 13.45, 6.21], [0.54, 14.47, 10.94], [3.73, 9.1, 0.29], [12.87, 6.21, 12.8], [4.25, 5.03, 7.61], [9.15, 10.97, 11.51], [10.63, 10.24, 2.45], [8.16, 12.23, 8.99], [13.77, 13.05, 12.55], [5.57, 4.08, 10.78], [6.54, 6.41, 5.07], [9.35, 7.0, 13.0], [8.45, 14.58, 3.21], [11.81, 10.26, 13.54], [0.38, 9.31, 11.34], [11.76, 6.14, 1.47], [8.02, 3.87, 0.38], [1.93, 11.37, 8.0], [0.38, 3.01, 12.0], [4.22, 13.74, 9.82], [14.29, 7.81, 3.47], [5.94, 14.95, 11.61], [4.21, 13.21, 14.69], [5.42, 11.59, 3.48], [3.25, 2.58, 11.1], [14.18, 0.97, 4.3], [9.98, 5.28, 7.93], [7.64, 10.34, 0.2], [4.29, 5.37, 1.48], [8.59, 3.65, 3.03], [5.24, 0.96, 7.74], [10.38, 0.94, 13.43], [8.8, 11.67, 4.79], [0.84, 7.46, 7.64], [9.65, 9.49, 6.37], [11.04, 6.17, 5.55], [9.54, 14.8, 11.14], [12.66, 12.09, 10.13], [11.71, 8.0, 9.62], [6.63, 7.03, 13.51], [7.29, 7.88, 2.87], [7.46, 1.23, 14.88], [9.13, 1.99, 9.53], [4.54, 9.27, 6.64], [9.31, 4.51, 11.49], [3.5, 7.75, 10.79], [12.75, 1.83, 11.98], [0.71, 4.71, 4.83], [0.28, 0.1, 0.31], [10.53, 14.85, 7.06], [2.77, 12.48, 3.68], [1.26, 9.14, 4.87], [3.89, 1.94, 13.9]]}}, "density": {"method": "The volume that VASP's r²SCAN+rVV10 gave after the learned potential's quench.", "known_error": "It was about 4% under the measured density in 32 chalcogenide glasses and films.", "g_per_cm3": 5.5}, "thermal_conductivity": {"method": "Calculated by the harmonic theory of Allen and Feldman, in r²SCAN+rVV10 without spin, by our plane-wave PAW DFT code. That relaxed the cell's atoms again at its volume, to 0.003 eV/Å, and found its force constants by perturbation theory, at 420 eV and Γ. They were interpolated to 4×4×4 wavevectors. The long-ranged forces of the Born charges are left out in this cell, where the filled and empty levels at that k-point, which may be a defect's, lie within 0.5 eV, and the levels there are smeared by 0.05 eV. A mode's diffusivity sums its couplings to the others by the heat flux, and we gave that sum's delta function a Gaussian's standard deviation of 0.27 meV, which is four spacings of the lower half of the modes. The modes have Bose–Einstein statistics, and the structure is frozen at every temperature. Anharmonicity, the long free paths of sound waves, any electrons' heat and a film's interfaces are left out.", "known_error": "It usually reads low, and it failed its check on changes. For about 35 chalcogenide glasses and films at room temperature, it gave a median of about 0.75 of the measured value, and 0.6 to 1.15 for eight in ten. Most bulk selenides read about 0.7, as did Ge₂Sb₂Te₅, the best-measured film, while one laboratory's films and two Te-rich glasses mostly read high. It followed the changes among bulk Ge–Ga–Se glasses, but among like tellurides it did worse than assuming none. Other temperatures are unchecked, and many such glasses soften or crystallise below 600 K.", "cautions": ["Some of these results are doubtful; see the notes after them."], "at_300_k_w_per_m_k": 0.124, "along_x_y_and_z_at_300_k_w_per_m_k": [0.125, 0.117, 0.131], "by_temperature_w_per_m_k": {"100 K": 0.118, "150 K": 0.122, "200 K": 0.123, "250 K": 0.124, "300 K": 0.124, "400 K": 0.125, "500 K": 0.125, "600 K": 0.125}, "notes_on_the_results": {"cautions": ["In this cell, some interpolated modes away from Γ are imaginary, and are left out."]}}, "run_times": ["r²SCAN+rVV10 relaxation, perturbation theory and Allen–Feldman sums in our DFT code (98 atoms): 4,293 s on 16 vCPUs (AMD EPYC)."]}